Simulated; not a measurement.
{"formula": "Ni6AlAs", "space_group": "P4/mmm", "property": "plasma frequency and Fermi velocity", "method": {"name": "r²SCAN", "program": "The DFT code and BoltzTraP2 26.3.1", "known_error": "In our tests on 28 metals, its plasma frequencies missed the measured ones by 13% in the median and were mostly too high, most of all in the magnets Fe and FeSn, at 1.7 and 2.6 times the measured."}, "notes": ["BoltzTraP2 interpolated the bands from 532 irreducible k-points. The sums over the Fermi surface are at 300 K, without spin–orbit coupling. The plasma frequency is Drude's, unscreened. All electrons are taken to have one mean free path λ, which isn't calculated. Correlations that make electrons heavier are left out.", "These are the figures of the magnetic order that is given, and can change much with that order."], "caution": "The crystal's structure or ground state is in some doubt; see the notes after the results.", "structure": {"cell": {"a": 5.001, "c": 3.524}, "sites": [["Ni", "2e", 0, 0.5, 0.5], ["Ni", "4j", 0.2488, 0.2488, 0], ["Al", "1b", 0, 0, 0.5], ["As", "1d", 0.5, 0.5, 0.5]], "relaxed_in": "r²SCAN", "starting_structure": "a calculated one from the Alexandria database"}, "values": {"plasma_frequency_eV": 2.23, "rms_fermi_velocity_1e5_m_per_s": 1.98, "resistivity_times_mean_free_path_1e-16_ohm_m2": 22.6, "lowest_plasma_frequency_eV": 2.2, "highest_plasma_frequency_eV": 2.25, "resistivity_times_mean_free_path_along_best_axis_1e-16_ohm_m2": 22.2, "resistivity_times_mean_free_path_along_worst_axis_1e-16_ohm_m2": 22.8, "spin_polarisation_of_current_percent": 11}, "ground_state": {"method": "r²SCAN", "program": "dft", "energy_above_hull_meV_per_atom": 34, "magnetic_order": "ferromagnetic", "kind_of_order_is_decided_in_this_method": false}, "notes_on_the_results": {"notes": ["The plasma frequency is 2.25 eV in the ab plane and 2.20 along c, with a root mean square of 2.23.", "The resistivity times λ is 22.8 × 10⁻¹⁶ Ω m² in the ab plane and 22.2 along c, with a harmonic mean of 22.6.", "The mean plasma frequency is 1.66 eV for the majority spin and 1.49 eV for the minority spin, which add in squares. In these sums the two spins have 0.14 and 0.40 states per eV and atom, with root-mean-square velocities of 2.90 and 1.54 × 10⁵ m/s. With one relaxation time, the current's spin polarisation is 11%, in favour of the majority spin.", "The remaining notes are on the crystal's structure and ground state.", "The magnetic order is undecided, since the lowest states are too close to rank with confidence. DFT often gives a metal weak moments that the real one lacks, so this one's may not be real."]}, "run_times": {"this_property": ["r²SCAN single point with band energies, 5 runs (8 atoms, 980 k-points, spin-polarised): from 13 s (bands at 96 k-points) to 24 s (bands at 320 k-points) on 16 vCPUs (AMD EPYC), summing to 92 s.", "BoltzTraP2, band interpolation and Boltzmann transport, 3 runs (8 atoms, 10 bands): from 7 s (231 irreducible k-points) to 9 s (532 irreducible k-points) on 4 vCPUs (AMD EPYC), summing to 24 s.", "Together these used 26 vCPU-minutes."]}}